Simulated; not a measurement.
{"formula": "NiIn", "space_group": "Pm-3m", "property": "surface energy and work function", "of": {"face": "(1 0 0)", "termination": "half a plane of In, with Ni at 1.56 Å beneath it as cut"}, "method": {"name": "r²SCAN on a slab", "program": "dft", "known_error": "In our r²SCAN tests, work functions were 0.2 eV too low on average and up to 0.7 (37 faces of 16 crystals), and five elements' mean surface energies within 21% of measurement; compounds' are untested."}, "notes": ["The slab has no spin, so any moment that Ni would take up at the face is left out.", "The surface stress is rough: in our test on one face of a metal, it went from 0.8 to 1.9 N/m with the mesh and the thickness.", "The cut leaves half of one plane on each side, and a face that ends in a whole plane can have very different values.", "The cut breaks 41.2 Ni–In (2.70 Å), 30.9 In–In (3.11 Å) and 10.3 Ni–Ni (3.11 Å) bonds per nm², for the two new faces together.", "The slab is bare and stoichiometric. A learned potential (PET-OMat) chose its cut and starting positions, from which r²SCAN relaxed it. A reconstruction may have been missed, and no other thickness was tried.", "The remaining notes are on the crystal's structure and ground state.", "A real form can lie above another if it is made at high pressure or temperature. DFT can also misrank two forms, as r²SCAN puts rutile above anatase, and hcp Co above bcc."], "caution": "The crystal's structure or ground state is in some doubt; see the notes after the results.", "structure": {"cell": {"a": 3.114}, "sites": [["Ni", "1a", 0, 0, 0], ["In", "1b", 0.5, 0.5, 0.5]], "relaxed_in": "r²SCAN", "starting_structure": "a calculated one from the Materials Project", "slab": {"atoms": 20, "thickness_A": 15.6, "surface_cell": {"a": 4.4, "b": 4.4, "gamma": 90.0}}}, "values": {"surface_energy_J_per_m2": 1.56, "work_function_eV": 4.0, "tensile_surface_stress_averaged_over_directions_N_per_m": 1.9, "outer_atoms_move_out_from_slab_middle_A": {"In": -0.17}}, "ground_state": {"method": "r²SCAN", "program": "dft", "energy_above_hull_meV_per_atom": 106, "magnetic_order": "none"}, "notes_on_the_results": {"notes": ["Another cut of this face gives 1.52 J/m².", "The remaining notes are on the crystal's structure and ground state.", "The crystal lies 106 meV per atom above another structure of this formula, one from the Materials Project in space group P6/mmm."]}, "run_times": {"this_property": ["The learned potential PET-OMat, first guess at the structure, which DFT may not use (2 atoms): 7 s on 4 vCPUs (AMD EPYC).", "The learned potential PET-OMat, screening and relaxations of candidate slabs, 3 runs (at most 112 atoms): from 19 s (1 face) to 56 s (7 faces) on 16 vCPUs (AMD EPYC), summing to 95 s.", "r²SCAN relaxation in a fixed cell, 5 runs (cell with vacuum): from 15 s (14 atoms, 108 k-points, 4 steps) to 51 s (36 atoms, 45 k-points, 5 steps) on 16 vCPUs, summing to 2.1 min.", "r²SCAN single point, 5 runs (cell with vacuum): from 18 s (14 atoms, 234 k-points) to 64 s (36 atoms, 104 k-points) on 16 vCPUs (AMD EPYC), summing to 2.5 min.", "r²SCAN single point, 5 runs: from 16 s (4 atoms, 3,549 k-points) to 95 s (4 atoms, 3,848 k-points) on 4 vCPUs (Intel Xeon), summing to 3.3 min.", "Together these used 1.9 vCPU-hours.", "These runs were for 5 cuts of its faces together."]}}